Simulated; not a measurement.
{"formula": "Ru7B3", "space_group": "P6_3mc", "property": "electron–phonon coupling and superconductivity", "method": {"name": "Harmonic phonons and their coupling to the electrons by linear response in r²SCAN, without spin–orbit coupling, and then the isotropic Eliashberg equations, with an assumed μ* of 0.13, the conventional value (arXiv:cond-mat/9604124), which we take at the phonons' root mean square energy", "program": "dft", "known_error": "In our tests on 39 superconductors it gave 0.3 to 5.5 times the measured transition temperature, and typically 1.3 times, on 20 its λ was typically 1.5 times the value inferred from experiment, and a few metals that hardly superconduct, or don't, got transitions of up to 12 K."}, "notes": ["The mesh of phonons stands for a supercell 14 Å wide. The electrons' smearing of 0.4 eV, with which the phonons were calculated, can hide a weak charge-density wave. For the sums over the Fermi surface, the phonons and their coupling were interpolated onto a much denser mesh.", "Our own script gets the gap at 0 K, which is Δ and not 2Δ, from the isotropic transition by Mitrović's fit, the coherence length from that gap, and the penetration depth from λ and the plasma energy, as means over directions for a crystal without defects."], "caution": "Some of these results are doubtful; see the notes after them.", "values": {"electron_phonon_coupling_lambda": 0.95, "lambda_by_the_element_that_moves": {"Ru": 0.87, "B": 0.08}, "three_lowest_branches_share_of_lambda_percent": 11, "most_strongly_coupled_share_of_the_zone_that_gives_half_of_lambda_percent": 45, "superconducting_temperature_K": 12, "superconducting_temperature_at_other_mu_star_K": {"0.10": 14, "0.16": 9.6}, "superconducting_temperature_anisotropic_K": 12, "superconducting_temperature_by_mcmillans_formula_K": 12, "superconducting_temperature_by_allen_and_dynes_formula_K": 13, "superconducting_gap_meV": 1.9, "gap_spread_percent": 13, "london_penetration_depth_nm": 100, "coherence_length_nm": 10, "sommerfeld_coefficient_with_phonon_enhancement_mJ_per_K2_per_mol_of_formula_units": 44, "states_of_both_spins_at_fermi_level_per_eV_per_atom": 0.95, "plasma_energy_eV": 2.7, "root_mean_square_fermi_speed_1e6_m_per_s": 0.18, "coupling_weighted_logarithmic_mean_phonon_energy_meV": 19, "coupling_weighted_root_mean_square_phonon_energy_meV": 25, "lambda_times_mean_square_phonon_energy_meV2": 590, "phonon_energy_below_which_half_of_lambda_lies_meV": 18, "highest_phonon_energy_meV": 81}, "measured": ["The measured electron–phonon coupling is 0.48, by McMillan's formula from the critical temperature, on a polycrystal (Fang et al., arXiv:0811.2252, 2008).", "The measured superconducting critical temperature is 2.6 K, from the bulk magnetisation, on a single crystal (Datta et al., Scientific Reports, 2021).", "Another published value of the superconducting critical temperature is 3.3 K, by resistivity and AC susceptibility, on a polycrystal (Fang et al., arXiv:0811.2252, 2008).", "The coupling isn't measured directly. It is fitted to a tunnelling spectrum, or worked out from the critical temperature with an assumed Coulomb repulsion.", "Measured: electron–phonon coupling constant 0.48 (hexagonal Ru7B3, ceramic, by McMillan's formula, specific heat and Tc).", "Measured: superconducting temperature 2.58 K.", "Measured: superconducting temperature 2.6 K (D10_2, Fe3Th7 type)."], "structure": {"cell": {"a": 7.46, "c": 4.703}, "sites": [["Ru", "2b", "1/3", "2/3", 0], ["Ru", "6c", 0.1214, 0.8786, 0.1712], ["Ru", "6c", 0.457, 0.543, 0.4977], ["B", "6c", 0.1897, 0.8103, 0.7607]], "relaxed_in": "r²SCAN", "starting_structure": "a measured one from the Crystallography Open Database"}, "ground_state": {"method": "r²SCAN", "program": "dft", "energy_above_hull_meV_per_atom": 72, "magnetic_order": "none"}, "notes_on_the_results": {"notes": ["The density of states is averaged over much less than 0.1 eV, and a mean over that range differs from it.", "The anisotropic transition temperature is from equations that let the gap vary over the Fermi surface, and follow the density of states away from the Fermi level. At a quarter of that temperature, the middle 90% of the states at the Fermi level have gaps of 1.84 to 2.09 meV, a spread of 13% of their mean.", "With an eighth of the points on the mesh for the Fermi surface, λ comes out 7% higher, and the transition 1.8 K higher. That is usually mostly the coarser mesh's own error, and no error bar. The full mesh's density of states is within 3% of the converged one. The phonons' own mesh wasn't refined. At q = (0, 0, 0.5) and q = (0.5, 0, 0.5) in the reciprocal axes of the cell that is given, where a distortion would double the primitive cell, the phonons are merely interpolated, so an instability there could be missed."]}, "run_times": {"this_property": ["r²SCAN single point (20 atoms, 45 k-points): 13 s on 4 vCPUs (AMD EPYC).", "r²SCAN single point (20 atoms, 539 k-points): 12 s on 16 vCPUs (AMD EPYC).", "r²SCAN relaxation (20 atoms, 200 k-points, 3 steps): 15 s on 16 vCPUs (AMD EPYC).", "r²SCAN DFPT electron–phonon coupling with its ground state, Boltzmann resistivity and Eliashberg equations (20 atoms, 96 k-points, 12-point q-mesh, 2,592-point fine k- and q-mesh): 15 h on 60 vCPUs (Intel Xeon).", "Together these used 920 vCPU-hours."]}}